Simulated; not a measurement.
{"material": "amorphous Hf₅₇Al₄₃ oxynitride with 21% N", "nominal_atomic_percent": {"Al": 16.44, "Hf": 21.79, "N": 12.97, "O": 48.79}, "how_its_cells_were_made": "The learned potential PET-MAD-S 1.6 cooled 6 melts of about 102 atoms (starting temperature 4000 to 4500 K) at 88 to 98 K/ps, with its pressure corrected to DFT's, to 45% of their starting temperature, and then to 300 K in a few ps. VASP, in r²SCAN+rVV10 without spin, then relaxed each glass's atoms and volume at 0 K. Springs kept the hot anions from pairing. So fast a quench leaves more disorder than a real glass has, and the composition may really crystallise or unmix.", "cell": "Number 6 of 6. One cell's values scatter about the glass's.", "atoms_in_the_cell": {"Al": 17, "Hf": 22, "N": 13, "O": 50}, "structure": {"method": "A learned potential's quench, last relaxed in r²SCAN+rVV10 by our DFT code.", "cubic_cell_side_angstrom": 10.652, "positions_angstrom": {"Al": [[9.1, 5.33, 1.64], [6.48, 4.7, 3.24], [4.71, 2.33, 6.42], [0.51, 5.36, 4.3], [7.48, 9.31, 3.2], [4.42, 3.24, 1.6], [3.45, 8.32, 8.58], [0.68, 2.37, 8.73], [1.88, 5.06, 9.42], [8.17, 6.42, 4.47], [10.06, 2.99, 0.3], [9.24, 3.31, 3.63], [1.22, 0.02, 10.61], [1.85, 1.92, 1.93], [2.47, 6.76, 6.34], [8.59, 7.67, 7.31], [2.52, 3.85, 6.39]], "Hf": [[6.59, 1.48, 4.13], [2.54, 7.94, 0.7], [10.25, 5.2, 6.9], [7.84, 2.48, 7.46], [8.9, 8.56, 0.32], [6.17, 9.85, 6.46], [10.34, 0.29, 2.68], [2.91, 0.41, 4.75], [4.28, 8.24, 3.75], [0.41, 7.91, 8.86], [5.6, 6.5, 6.42], [6.2, 8.72, 9.44], [3.1, 5.33, 3.14], [0.72, 8.96, 5.88], [4.98, 0.42, 1.65], [5.08, 3.95, 8.88], [9.21, 10.6, 8.47], [7.8, 5.36, 9.36], [5.67, 6.55, 1.11], [10.38, 7.81, 2.94], [0.27, 1.9, 5.49], [3.83, 0.69, 9.51]], "N": [[9.81, 9.05, 7.22], [0.29, 1.4, 1.01], [6.81, 8.1, 7.51], [7.24, 7.31, 10.47], [8.99, 9.49, 2.05], [9.48, 6.64, 8.62], [10.15, 3.93, 5.13], [1.43, 1.27, 3.62], [1.66, 6.75, 10.03], [10.46, 9.55, 9.9], [4.96, 4.78, 2.35], [3.74, 7.08, 2.11], [0.69, 6.83, 5.53]], "O": [[1.04, 3.02, 7.13], [2.83, 0.69, 0.93], [5.22, 10.22, 10.55], [3.36, 4.26, 9.72], [9.69, 1.85, 9.3], [1.77, 5.34, 7.47], [8.85, 4.38, 0.08], [0.08, 9.47, 4.09], [3.08, 2.26, 5.7], [1.11, 8.99, 1.69], [0.69, 3.78, 9.82], [3.95, 6.98, 7.44], [2.77, 8.99, 5.03], [1.26, 6.19, 2.86], [9.78, 6.91, 1.16], [4.97, 2.07, 2.96], [2.69, 3.48, 1.99], [4.58, 1.94, 8.15], [4.25, 4.13, 6.85], [8.46, 8.02, 3.98], [4.99, 0.7, 5.49], [6.79, 0.3, 2.47], [1.8, 1.1, 9.18], [6.35, 5.33, 7.85], [6.92, 3.06, 9.05], [4.55, 9.71, 8.08], [7.3, 0.44, 7.62], [8.66, 6.34, 6.13], [3.73, 6.44, 4.9], [5.57, 8.29, 5.29], [4.79, 2.12, 0.29], [6.48, 2.65, 5.98], [5.93, 5.06, 10.4], [9.34, 1.54, 3.94], [7.42, 5.72, 2.15], [2.07, 4.5, 4.77], [9.53, 1.36, 6.81], [7.29, 10.32, 4.8], [9.93, 3.73, 2.07], [6.05, 8.34, 2.56], [4.45, 7.68, 10.11], [6.57, 5.68, 4.7], [8.91, 4.14, 7.85], [3.96, 10.15, 3.12], [9.53, 5.8, 3.49], [2.58, 9.44, 9.87], [1.93, 8.25, 7.51], [1.37, 0.27, 6.13], [7.83, 9.86, 9.77], [7.47, 3.27, 3.5]]}}, "density": {"method": "The volume that VASP's r²SCAN+rVV10 gave after the learned potential's quench.", "known_error": "It was 4% from the measured density (root mean square) in 45 oxide glasses and dense films.", "g_per_cm3": 7.37}, "thermal_conductivity": {"method": "Calculated by the harmonic theory of Allen and Feldman, in r²SCAN+rVV10 without spin, by our plane-wave PAW DFT code. That relaxed the cell's atoms again at its volume, to 0.003 eV/Å, and found its force constants by perturbation theory, at 500 eV and Γ. They were interpolated to 4×4×4 wavevectors, with the long-ranged forces of the Born charges. A mode's diffusivity sums its couplings to the others by the heat flux, and we gave that sum's delta function a Gaussian's standard deviation of 1.3 meV, which is four spacings of the lower half of the modes. The modes have Bose–Einstein statistics, and the structure is frozen at every temperature. Anharmonicity, the long free paths of sound waves, any electrons' heat and a film's interfaces are left out.", "known_error": "It usually reads low, and it failed its check on films. For about 55 bulk oxide glasses at room temperature, it gave a median 0.8 of the measured value, and 0.65 to 1.1 for eight in ten. About a quarter of those were measured as diffusivities, which we multiplied by our own heat capacities. For 19 oxide and nitride films the median was 0.8 too, but that range was 0.5 to 1.6, and it predicted the changes between one laboratory's films no better than assuming none. In–Zn and In–Ga–Zn oxides read 0.45 to 0.75, and no oxide of Hf or Zr could be checked. Other temperatures are nearly unchecked, and the cold values can be much lower still, as Si₃N₄'s was at 100 K.", "at_300_k_w_per_m_k": 0.814, "along_x_y_and_z_at_300_k_w_per_m_k": [0.795, 0.805, 0.843], "by_temperature_w_per_m_k": {"100 K": 0.354, "150 K": 0.513, "200 K": 0.643, "250 K": 0.741, "300 K": 0.814, "400 K": 0.909, "500 K": 0.963, "600 K": 0.996}}, "dielectric_response": {"method": "Perturbation theory in r²SCAN+rVV10 by our DFT code, on a shifted 2×2×2 mesh, with the ions' part from the harmonic modes at Γ. One soft mode can dominate that part in a cell.", "known_error": "These weren't themselves checked against measurements. In 356 oxide cells both constants were a median 2% above those of a method in VASP, whose static constant erred by about 25% against measured oxides. That one was 1.6 to 1.8 times too high for five of nine films with much La or Zr, and only 0.4 to 0.6 of the four highest measured constants, those of Nb₂O₅, SrTa₂O₆, LaLuO₃ and a bismuth borate.", "electronic_dielectric_constant": 4.29, "static_dielectric_constant": 17.1, "mean_born_charges_e": {"Al": 2.93, "Hf": 4.76, "N": -2.85, "O": -2.35}}, "run_times": ["r²SCAN+rVV10 relaxation, perturbation theory with a field and Allen–Feldman sums in our DFT code (102 atoms): 693 s on 16 vCPUs (AMD EPYC)."]}